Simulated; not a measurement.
{"formula": "GaS", "space_group": "P-6m2", "property": "point defect", "of": {"defect": "As on S's site", "site": ["S", "2i", "2/3", "1/3", 0.1475]}, "method": {"name": "HSE06 supercell at one k-point, with the atoms held where r²SCAN+rVV10 left them after a search in PBEsol, and corrected for its size", "program": "VASP 6.6.1, with our DFT code for the band gap and the permittivities, and pydefect 0.10.1 for the correction"}, "notes": ["Only the nearest neighbours are listed, so longer bonds may be left out.", "The remaining notes are on the crystal's structure and ground state.", "The gap in r²SCAN+rVV10 is typically 20 to 30% too narrow, by our tests."], "caution": "Some of these results are doubtful; see the notes after them.", "structure": {"cell": {"a": 3.58, "c": 15.522}, "sites": [["Ga", "2g", 0, 0, 0.0785], ["Ga", "2h", "1/3", "2/3", 0.4215], ["S", "2g", 0, 0, 0.3525], ["S", "2i", "2/3", "1/3", 0.1475]], "relaxed_in": "r²SCAN+rVV10", "starting_structure": "a calculated one from the Alexandria database"}, "values": {"host_band_gap_eV": 2.4, "stable_charges": [0, -1], "transition_levels": [{"charges": "0/-1", "above_valence_band_eV": 0.55, "below_conduction_band_eV": 1.85}]}, "ground_state": {"method": "r²SCAN+rVV10", "program": "our DFT code", "energy_above_hull_meV_per_atom": 0, "magnetic_order": "none"}, "notes_on_the_results": {"notes": ["Charges from +1 to −1 were calculated, in a supercell of 56 atoms whose images lie 9.5 Å apart. There, at one mean-value k-point, away from Γ, VASP relaxed ten defect structures with PBEsol, and then, with r²SCAN+rVV10, the best at each charge that the defect held. A relaxation stops, often at its first step in the second functional, once it is predicted to gain under 4 meV more in the first or 8 meV in the second, and that gain is counted. One that runs out of steps may have up to 50 meV left. The size correction (after Kumagai and Oba) uses a static permittivity of 5.4 to 9.5 by axis. Of two sites it is on the one that is lowest at a charge of −1, by 0.04 eV in PBEsol. Its other charges were started only there, and on another site its levels may differ.", "VASP then ran HSE06 on three of the defect's structures and on the perfect cell, with the atoms held. Those are the states that were stable in r²SCAN or might become so, and the hybrid hasn't tested any other charge. The valence-band top is the perfect cell's highest level, moved by r²SCAN's step from its k-point to the true top, and the gap of 2.4 eV is HSE06's by our DFT code.", "As the Fermi level rises through the gap, the defect's charge goes from 0 to −1. (0/−1) lies 0.55 eV above the valence-band top and 1.85 eV below the conduction-band bottom. No positive state was found to be stable in the gap (though the crossing (+1/0) lies only 0.17 eV inside the valence band).", "Counting from the valence-band top, the study from r²SCAN+rVV10's energies, in the same gap, has (0/−1) at 0.50 eV.", "At a charge of −1, it has 3 Ga at 2.39 Å, where S had 3 Ga at 2.33 Å, and lies 0.3 Å off the site. At a charge of 0, with one unpaired electron and 46% of the atoms' spin on one As, it has 3 Ga at 2.38 Å, where S had 3 Ga at 2.33 Å."], "on_the_method": {"known_error": "Only two deep acceptors' levels were checked, which were 0.06 and 0.13 eV deeper than measured."}}, "run_times": {"this_property": ["Our DFT code, r²SCAN single point, 2 runs (8 atoms): 7 s (98 k-points) and 10 s (363 k-points) on 4 vCPUs (AMD EPYC).", "Our DFT code, r²SCAN single point with band energies, 2 runs (8 atoms, 98 k-points): 8 s (bands at 12 k-points) and 11 s (bands at 53 k-points) on 4 vCPUs (AMD EPYC).", "Our DFT code, HSE06 single point with band energies (8 atoms, 98 k-points, bands at 3 k-points): 39 s on 16 vCPUs (AMD EPYC).", "Our DFT code, r²SCAN single point with band energies (8 atoms, 128 k-points, bands at 4 k-points): 9 s on 4 vCPUs (Intel Xeon).", "Our DFT code, r²SCAN DFPT Γ-point phonons, permittivity and Born charges with their ground state (8 atoms, 128 k-points, further k-points of its own for the field's response): 27 s on 16 vCPUs (AMD EPYC).", "pydefect, finite-size charge corrections, 11 runs: 2 to 3 s each on 4 vCPUs, summing to 24 s.", "Its runs, timed or not, include those on the perfect crystal, and the semilocal search for the defect's structures."]}}